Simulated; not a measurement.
{"formula": "C2H6Cd3I6N2O2", "space_group": "Pnnm", "property": "band gap", "method": {"name": "HSE06, without phonons or spin–orbit coupling, but for the values that name the coupling", "program": "dft", "known_error": "In our tests on 150 semiconductors to which it gave 1 to 4 eV, HSE06 missed the measured gap by 0.3 eV on average, and was up to about 1 eV too narrow in ionic ones."}, "notes": ["The change that spin–orbit coupling makes to the gap is from HSE06 made self-consistent with it.", "HSE06's band edges weren't searched for again with the coupling, so its gap with that may really be narrower.", "In our tests on 16 gaps under 4 eV, HSE06 with the coupling was 0.2 eV narrower than measured on average, and it can be 1 eV narrower in an ionic crystal.", "Coordinates of k are in the reciprocal axes of the conventional cell."], "caution": "The crystal's structure or ground state is in some doubt; see the notes after the results.", "structure": {"cell": {"a": 13.899, "b": 15.538, "c": 4.215}, "sites": [["Cd", "2a", 0, 0, 0], ["Cd", "4g", 0.2627, 0.3903, 0], ["C", "4g", 0.0355, 0.3703, 0], ["O", "4g", 0.1006, 0.4259, 0], ["N", "4g", 0.0568, 0.6105, 0], ["H", "4g", 0.053, 0.3014, 0], ["H", "4g", 0.0783, 0.5476, 0], ["H", "4g", 0.1071, 0.6578, 0], ["I", "4g", 0.2146, 0.0281, 0], ["I", "4g", 0.2668, 0.7631, 0], ["I", "4g", 0.4768, 0.3652, 0]], "relaxed_in": "r²SCAN+rVV10", "starting_structure": "a calculated one from the Materials Project"}, "values": {"band_gap_eV": 3.35, "gap_type": "indirect", "valence_top_at": "Γ", "conduction_bottom_at": "zone-boundary point k = (0, 0.5, 0.5)", "least_direct_gap_eV": 3.46, "least_direct_gap_at": "Γ", "band_gap_with_spin_orbit_eV": 3.18, "least_direct_gap_with_spin_orbit_eV": 3.3}, "ground_state": {"method": "r²SCAN+rVV10", "program": "dft", "energy_above_hull_meV_per_atom": 62, "band_gap_eV": 2.77, "band_gap_with_spin_orbit_eV": 2.63, "magnetic_order": "none"}, "notes_on_the_results": {"notes": ["The remaining notes are on the crystal's structure and ground state.", "The crystal's relaxation began in space group Pnn2 with 42 atoms in the primitive cell, and ended within 0.03 Å of the higher symmetry of space group Pnnm.", "The ground state's band edges weren't searched for again with spin–orbit coupling, so its gap with that may be too wide."]}, "run_times": {"this_property": ["HSE06 single point with band energies (42 atoms, 10 k-points, bands at 7 k-points): 95 s on 32 vCPUs (Intel Xeon).", "HSE06 single point with band energies (42 atoms, 4 k-points, bands at 1 k-point): 60 s on 16 vCPUs (Intel Xeon).", "HSE06+SOC single point with band energies (42 atoms, 4 k-points, bands at 1 k-point): 7.4 min on 32 vCPUs (Intel Xeon).", "Together these used 5.0 vCPU-hours."]}}